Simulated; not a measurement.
{"formula": "La3TiAs5", "space_group": "P6_3/mcm", "property": "Seebeck coefficient against doping and temperature", "of": {"carriers": "electrons"}, "method": {"name": "Boltzmann equation at a constant relaxation time, on r²SCAN's bands with spin–orbit coupling", "program": "The DFT code and BoltzTraP2 26.3.1", "known_error": "In our tests on six undoped semimetals at 300 K, it had the wrong sign in four, and missed the measured coefficients by 9 to 177 μV/K. In later tests with the DFT code on ScAs and WSi₂, whose bands overlap by over 1 eV, it had the right signs, and missed their small coefficients by up to 7 μV/K. Our only test on a doped crystal whose bands overlap by over 0.1 eV in r²SCAN was Cu₃SbSe₄, which is really a semiconductor, and there it missed measured coefficients by up to 340 μV/K."}, "notes": ["Each mass is that of one parabolic band with as many electrons and the same conductivity or Seebeck coefficient. Those are of the electrons alone, and count the undoped crystal's own among them. The Seebeck mass is null where no such band was found.", "The values without an axis are for grains of all orientations side by side.", "While one sign of carrier conducts, the coefficient depends on how the relaxation time changes with energy, and not on its length. The second set of values has scattering in proportion to the density of states, which in doped crystals missed measurements by more, nearly always falling short, and sometimes had the wrong sign. Among undoped semimetals it had the measured sign in CoSi, NbP, NbAs, TaAs and ScAs, but on r²SCAN's bands not in Fe₂VAl.", "Doping only moves the Fermi level in the static crystal's bands, which is crude at 10²¹ per cm³. Phonon drag and polarons are left out, and whether the crystal can be so doped or so heated isn't calculated."], "caution": "Some of these results are doubtful; see the notes after them.", "values": {"net_doping_per_cm3": [1e+18, 1e+19, 1e+20, 1e+21], "seebeck_coefficient_microvolt_per_K": {"300 K": [14, 14, 14, 14], "600 K": [22, 22, 22, 21], "900 K": [27, 27, 27, 28]}, "seebeck_coefficient_with_scattering_by_density_of_states_microvolt_per_K": {"300 K": [6, 6, 7, 42], "600 K": [26, 26, 27, 44], "900 K": [34, 34, 35, 41]}, "seebeck_coefficient_by_axis_microvolt_per_K": {"a": {"300 K": [29, 30, 31, 47], "600 K": [49, 50, 51, 50], "900 K": [56, 56, 57, 57]}, "c": {"300 K": [11, 11, 10, 9], "600 K": [16, 16, 17, 16], "900 K": [20, 20, 21, 23]}}, "conductivity_over_relaxation_time_1e18_per_ohm_m_s": {"300 K": [200, 200, 200, 170], "600 K": [200, 200, 200, 180], "900 K": [200, 200, 200, 180]}, "conductivity_over_relaxation_time_by_axis_1e18_per_ohm_m_s": {"a": {"300 K": [54, 54, 52, 30], "600 K": [54, 54, 52, 38], "900 K": [55, 55, 54, 43]}, "c": {"300 K": [500, 500, 490, 430], "600 K": [500, 500, 500, 450], "900 K": [500, 500, 500, 460]}}, "undoped_seebeck_coefficient_microvolt_per_K": {"300 K": 14, "600 K": 22, "900 K": 27}, "undoped_seebeck_coefficient_with_scattering_by_density_of_states_microvolt_per_K": {"300 K": 5, "600 K": 26, "900 K": 34}, "undoped_seebeck_coefficient_by_axis_microvolt_per_K": {"a": {"300 K": 29, "600 K": 49, "900 K": 56}, "c": {"300 K": 11, "600 K": 16, "900 K": 20}}, "undoped_conductivity_over_relaxation_time_1e18_per_ohm_m_s": {"300 K": 200, "600 K": 200, "900 K": 200}, "undoped_conductivity_over_relaxation_time_by_axis_1e18_per_ohm_m_s": {"a": {"300 K": 54, "600 K": 54, "900 K": 55}, "c": {"300 K": 500, "600 K": 500, "900 K": 500}}, "undoped_carriers_of_each_sign_per_cm3": {"300 K": 1.7e+21, "600 K": 1.7e+21, "900 K": 1.8e+21}, "fermi_level_above_the_conduction_band_bottom_eV": {"300 K": [0.61, 0.61, 0.62, 0.7], "600 K": [0.61, 0.61, 0.61, 0.69], "900 K": [0.6, 0.6, 0.61, 0.69]}, "conductivity_mass_in_electron_masses": {"300 K": [0.32, 0.32, 0.33, 0.4], "600 K": [0.32, 0.32, 0.33, 0.41], "900 K": [0.34, 0.34, 0.34, 0.43]}, "seebeck_mass_in_electron_masses": {"300 K": [null, null, null, null], "600 K": [null, null, null, null], "900 K": [null, null, null, null]}, "overlap_of_these_bands_eV": 1.02}, "structure": {"cell": {"a": 9.021, "c": 5.969}, "sites": [["La", "6g", 0.3802, 0, 0.25], ["Ti", "2b", 0, 0, 0], ["As", "4d", "1/3", "2/3", 0], ["As", "6g", 0.7593, 0, 0.25]], "relaxed_in": "r²SCAN", "starting_structure": "a calculated one from the Open Quantum Materials Database"}, "ground_state": {"method": "r²SCAN", "program": "dft", "energy_above_hull_meV_per_atom": 23, "magnetic_order": "none"}, "notes_on_the_results": {"notes": ["The undoped crystal's own electrons and holes change the coefficient by 10 μV/K or more up to 10²¹ per cm³ at 300 K, up to 10²¹ at 600 K and up to 10²¹ at 900 K, and the second set's often at heavier doping and lower temperature too. Those values, of which some even have their sign reversed, hang on the overlap, and on giving electrons and holes the same relaxation time. r²SCAN can close a real gap. HSE06 gives these bands no gap.", "The bands have an overlap of 1.02 eV, against an overlap of 1.13 eV without spin–orbit coupling. A narrow gap or an overlap can change much with the method, and these results with it. r²SCAN puts empty f bands too low and filled ones too high, so these results would be unreliable if the narrow f bands of La lay near a band edge, which this calculation doesn't tell.", "Within 0.3 eV of their bottom, the conduction bands have minima at a point near k = (0.44, 0.13, 0.48) (12 valleys) and at H (2 valleys, shared by 2 bands, 0.03 eV higher). Here k is in the reciprocal axes of the conventional cell. Valleys with a barrier of under 15 meV between them count as one.", "BoltzTraP2 interpolated the bands from 568 k-points that symmetry leaves distinct, and misses further points in and around the overlap by about 4 meV.", "If the real crystal has a gap, even HSE06 may leave it too narrow or closed, since the structure was relaxed without one, which can move the bonds that set it.", "The undoped values hang on the overlap, and the coefficient above all on the assumption that electrons and holes have the same relaxation time.", "No doping that was calculated gives the coefficient the carriers' own sign, so they have no power factor."]}, "run_times": {"this_property": ["r²SCAN+SOC single point with band energies, 6 runs (18 atoms, 175 k-points): from 56 s (bands at 16 k-points) to 2.8 min (bands at 121 k-points) on 16 vCPUs (AMD EPYC), summing to 13 min.", "BoltzTraP2, band interpolation and Boltzmann transport (18 atoms, 22 bands, 568 irreducible k-points): 15 s on 4 vCPUs (AMD EPYC).", "BoltzTraP2, band interpolation and search for valleys (18 atoms, 22 bands, 568 irreducible k-points): 9 s on 4 vCPUs (AMD EPYC).", "Together these used 3.5 vCPU-hours."]}}